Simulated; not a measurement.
{"formula": "BePo", "space_group": "F-43m", "property": "band gap", "method": {"name": "HSE06, without phonons or spin–orbit coupling, but for the values that name the coupling", "program": "dft", "known_error": "We have no test against measurement on compounds of Po or At, and in our tests on 56 of Tl, Pb or Bi, HSE06 without spin–orbit coupling missed the measured gap by 0.5 eV on average, and was usually too wide."}, "notes": ["The change that spin–orbit coupling makes to the gap is from HSE06 made self-consistent with it.", "In our tests on 16 gaps under 4 eV, HSE06 with the coupling was 0.2 eV narrower than measured on average, and it can be 1 eV narrower in an ionic crystal.", "The remaining notes are on the crystal's structure and ground state.", "Nearly all the compounds of Po from which the hull is built are copies of like elements' compounds, so a missing competing phase is likelier than usual."], "structure": {"cell": {"a": 5.87}, "sites": [["Be", "4a", 0, 0, 0], ["Po", "4c", 0.25, 0.25, 0.25]], "relaxed_in": "r²SCAN", "starting_structure": "a calculated one from the Materials Cloud three-dimensional crystals database, as copied in the data set Massive Atomic Diversity"}, "values": {"band_gap_eV": 2.24, "gap_type": "indirect", "valence_top_at": "Γ", "conduction_bottom_at": "X", "least_direct_gap_eV": 2.45, "least_direct_gap_at": "Γ", "band_gap_with_spin_orbit_eV": 1.4, "least_direct_gap_with_spin_orbit_eV": 1.63}, "ground_state": {"method": "r²SCAN", "program": "dft", "energy_above_hull_meV_per_atom": 0, "band_gap_eV": 1.97, "band_gap_with_spin_orbit_eV": 1.19, "magnetic_order": "none"}, "run_times": {"this_property": ["HSE06 single point with band energies (2 atoms, 6×6×6 k-mesh, bands at 2 k-points): 14 s on 16 vCPUs (Intel Xeon).", "HSE06 single point (2 atoms, 4×4×4 k-mesh): 2 s on 16 vCPUs (AMD EPYC 9R45).", "HSE06+SOC single point (2 atoms, 4×4×4 k-mesh): 6 s on 16 vCPUs (AMD EPYC 9R45).", "Together these used 5.9 vCPU-minutes."]}}